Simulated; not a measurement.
{"series": "elimination from an adsorbed fragment, as the crystal changes (reaction: Si₂H₅* → SiH* + SiH₄(g); face: (110); cover of the other sites: H; site: two bonded surface atoms)", "what_changes": "the crystal", "about": "These values are gathered from the members' own records, and the series may have further members that aren't given here. A pair of members is compared in the methods that have both. The methods disagree on it if two put it in opposite orders, each by more than any stated margin, and it's otherwise too close to tell if one is within that margin. Signs are counted likewise. A percentage is null where the mean size is within the margin. Agreement between methods doesn't show that they're right.", "quantities": [{"quantity": "the largest rise on the whole way from the reactants to the products, any desorption included, in eV", "methods_and_checks": ["Plane-wave PAW DFT on slabs in the DFT code, with no zero-point terms. A learned potential proposed the structures, r²SCAN+rVV10 converged them, and any other method is a single point on those. This sort of step hasn't been checked against measurements. Where 17 of our saddles' energies from the gas were set against experiments, mostly for small molecules on silicon and metals, r²SCAN+rVV10 was off by 0.38 eV on average (70% of their mean size), and too low in 16. On the same structures the error was 0.30 eV (55%) in rev-vdW-DF2, 0.28 eV (51%) in RPBE. RPBE has no dispersion term, so can put a state that dispersion binds, as it does a large adsorbed molecule, far too high. The methods' agreement is therefore also counted without it. A value “on a cluster” is a hybrid's on the slab, corrected to the named method on a cluster that is cut from it, and so isn't independent of that hybrid's."], "members": [{"member": "Ge, at two bonded surface atoms (Ge–Si₂H₅ and Ge–H)", "r²SCAN+rVV10": 1.99, "CCSD(T) on a cluster": 2.23, "HSE06-D3(BJ)": 2.08, "rev-vdW-DF2": 1.65, "RPBE": 1.6, "ωB97M-V": 2.17}, {"member": "Si, at two bonded surface atoms (Si–Si₂H₅ and Si–H)", "note": "No saddle was found.", "r²SCAN+rVV10": 2.15, "CCSD(T) on a cluster": 2.28, "HSE06-D3(BJ)": 2.21, "rev-vdW-DF2": 1.92, "RPBE": 1.69, "ωB97M-V": 2.22}], "agreement": {"margin": 0.03, "all methods but CCSD(T) on a cluster and RPBE": {"on_each_member's_sign": {"agree": 2, "disagree": 0}, "on_each_pair's_order": {"agree": 1, "disagree": 0}}, "all methods": {"on_each_member's_sign": {"agree": 2, "disagree": 0}, "on_each_pair's_order": {"agree": 1, "disagree": 0}}, "HSE06-D3(BJ) against r²SCAN+rVV10": {"on_each_member's_sign": {"agree": 2, "disagree": 0}, "on_each_pair's_order": {"agree": 1, "disagree": 0}, "mean_difference": 0.075, "mean_absolute_difference_as_percent_of_the_mean_size": 3.6, "mean_absolute_difference_in_changes_between_members_as_percent_of_their_mean_size": 18.8}, "rev-vdW-DF2 against r²SCAN+rVV10": {"on_each_member's_sign": {"agree": 2, "disagree": 0}, "on_each_pair's_order": {"agree": 1, "disagree": 0}, "mean_difference": -0.285, "mean_absolute_difference_as_percent_of_the_mean_size": 13.8, "mean_absolute_difference_in_changes_between_members_as_percent_of_their_mean_size": 68.8}, "ωB97M-V against r²SCAN+rVV10": {"on_each_member's_sign": {"agree": 2, "disagree": 0}, "on_each_pair's_order": {"agree": 1, "disagree": 0}, "mean_difference": 0.125, "mean_absolute_difference_as_percent_of_the_mean_size": 6.0, "mean_absolute_difference_in_changes_between_members_as_percent_of_their_mean_size": 68.7}, "CCSD(T) on a cluster against r²SCAN+rVV10": {"on_each_member's_sign": {"agree": 2, "disagree": 0}, "on_each_pair's_order": {"agree": 1, "disagree": 0}, "mean_difference": 0.185, "mean_absolute_difference_as_percent_of_the_mean_size": 8.9, "mean_absolute_difference_in_changes_between_members_as_percent_of_their_mean_size": 68.8}, "RPBE against r²SCAN+rVV10": {"on_each_member's_sign": {"agree": 2, "disagree": 0}, "on_each_pair's_order": {"agree": 1, "disagree": 0}, "mean_difference": -0.425, "mean_absolute_difference_as_percent_of_the_mean_size": 20.5, "mean_absolute_difference_in_changes_between_members_as_percent_of_their_mean_size": 43.8}}}, {"quantity": "the reaction energy, in eV", "methods_and_checks": ["Plane-wave PAW DFT on slabs in the DFT code, with no zero-point terms. A learned potential proposed the structures, r²SCAN+rVV10 converged them, and any other method is a single point on those. This sort of step hasn't been checked against measurements. Where 17 of our saddles' energies from the gas were set against experiments, mostly for small molecules on silicon and metals, r²SCAN+rVV10 was off by 0.38 eV on average (70% of their mean size), and too low in 16. On the same structures the error was 0.30 eV (55%) in rev-vdW-DF2, 0.28 eV (51%) in RPBE. RPBE has no dispersion term, so can put a state that dispersion binds, as it does a large adsorbed molecule, far too high. The methods' agreement is therefore also counted without it. A value “on a cluster” is a hybrid's on the slab, corrected to the named method on a cluster that is cut from it, and so isn't independent of that hybrid's."], "members": [{"member": "Ge, at two bonded surface atoms (Ge–Si₂H₅ and Ge–H)", "r²SCAN+rVV10": 1.99, "CCSD(T) on a cluster": 2.23, "HSE06-D3(BJ)": 2.08, "rev-vdW-DF2": 1.65, "RPBE": 1.44, "ωB97M-V": 2.17}, {"member": "Si, at two bonded surface atoms (Si–Si₂H₅ and Si–H)", "r²SCAN+rVV10": 2.15, "CCSD(T) on a cluster": 2.28, "HSE06-D3(BJ)": 2.21, "rev-vdW-DF2": 1.92, "RPBE": 1.69, "ωB97M-V": 2.22}], "agreement": {"margin": 0.03, "all methods but CCSD(T) on a cluster and RPBE": {"on_each_member's_sign": {"agree": 2, "disagree": 0}, "on_each_pair's_order": {"agree": 1, "disagree": 0}}, "all methods": {"on_each_member's_sign": {"agree": 2, "disagree": 0}, "on_each_pair's_order": {"agree": 1, "disagree": 0}}, "HSE06-D3(BJ) against r²SCAN+rVV10": {"on_each_member's_sign": {"agree": 2, "disagree": 0}, "on_each_pair's_order": {"agree": 1, "disagree": 0}, "mean_difference": 0.075, "mean_absolute_difference_as_percent_of_the_mean_size": 3.6, "mean_absolute_difference_in_changes_between_members_as_percent_of_their_mean_size": 18.8}, "rev-vdW-DF2 against r²SCAN+rVV10": {"on_each_member's_sign": {"agree": 2, "disagree": 0}, "on_each_pair's_order": {"agree": 1, "disagree": 0}, "mean_difference": -0.285, "mean_absolute_difference_as_percent_of_the_mean_size": 13.8, "mean_absolute_difference_in_changes_between_members_as_percent_of_their_mean_size": 68.8}, "ωB97M-V against r²SCAN+rVV10": {"on_each_member's_sign": {"agree": 2, "disagree": 0}, "on_each_pair's_order": {"agree": 1, "disagree": 0}, "mean_difference": 0.125, "mean_absolute_difference_as_percent_of_the_mean_size": 6.0, "mean_absolute_difference_in_changes_between_members_as_percent_of_their_mean_size": 68.7}, "CCSD(T) on a cluster against r²SCAN+rVV10": {"on_each_member's_sign": {"agree": 2, "disagree": 0}, "on_each_pair's_order": {"agree": 1, "disagree": 0}, "mean_difference": 0.185, "mean_absolute_difference_as_percent_of_the_mean_size": 8.9, "mean_absolute_difference_in_changes_between_members_as_percent_of_their_mean_size": 68.8}, "RPBE against r²SCAN+rVV10": {"on_each_member's_sign": {"agree": 2, "disagree": 0}, "on_each_pair's_order": {"agree": 1, "disagree": 0}, "mean_difference": -0.505, "mean_absolute_difference_as_percent_of_the_mean_size": 24.4, "mean_absolute_difference_in_changes_between_members_as_percent_of_their_mean_size": 56.3}}}]}